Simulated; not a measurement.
{"step": "Rh(C2H4)2(acac)* → Rh(C2H4)2* + acac*", "covered_by": "CO*, 12 in the cell, or 7.6 a nm²", "abbreviations": {"acac": "acetylacetonate, C5H7O2"}, "face": "Rh(111)", "about": "Part of a network of reactions for the thermal atomic layer deposition of Rh on itself. The slab was cut from the crystal at rev-vdW-DF2's lattice (a = 3.811 Å), and is 6.6 Å thick, with its lowest 50% of atoms held. In rev-vdW-DF2's tests of this slab with Cl, CO and an adatom, a finer k-mesh than the energies' moved an energy of adsorption by up to 0.01 eV (0.6%), a wider cell (where the site was the same) by 0.04 eV (2.1%), and more held layers by 0.06 eV (3.0%), where the percentages are of those energies' mean size. The clean slab has no moment in rev-vdW-DF2, but r²SCAN+rVV10 has a magnetic state that is 3 meV an atom lower, which isn't used.", "method": "Plane-wave PAW DFT in our DFT code. rev-vdW-DF2 made the structures and vibrations, from starts that learned potentials proposed, and r²SCAN+rVV10, optB88-vdW and RPBE are single points on those structures. optB88-vdW is close kin to rev-vdW-DF2, so their agreement shows little. RPBE has no dispersion, so it binds large fragments too weakly, to the slab and to each other. A star marks what is adsorbed. Energies are electronic, with no zero-point energy unless they say so. PET-MAD ran with D3 dispersion. The slab is Rh100, with its lowest 50 atoms held, in a cell of 1.57 nm² by 25 Å, with a dipole correction. Its k-mesh is 2×2 shifted for structures and 3×3 for energies, which are extrapolated from a Gaussian smearing of 0.2 eV. Each energy had a search for lower electronic states. rev-vdW-DF2's also tested for a magnet, and the other methods have spin only where it found one. In a bond or a structure the slab's atoms are marked (s) and the layer's (l), and z is from the slab's highest atom under the layer alone. Atoms count as bonded within 1.22 times the sum of their covalent radii plus 0.1 Å, and hollows of different stacking aren't told apart. Wavenumbers are with the slab held still, so by the reduced mass the stretch of a bond to one of its atoms is too low, by up to about half where that atom is much the lighter. The layer is held still too, so the stretch of a heavy atom's bond to one of its light atoms can be several times too low. The layer's copies are spectators, and whatever the equation names is added to them. Every structure has that same count, which stay whole on the slab but are arranged anew, and its energy is taken against the layer alone, as its own search arranged it, which needn't be the lowest way. What is added can squeeze the spectators into the rest of a small cell, which can cost more than on a wide face at this coverage. Only a metal atom that is added, bare or in a complex, may bond to spectators, and not if one of its ligands is their like. Any other bond to one counts as another species, and so as another step. Whether such a layer would form, or last at a process's temperature, isn't tested here. Each reactant and product is at its lowest found, in a cell of its own with the whole layer. But Rh(C2H4)2(acac)* was sought by landing the free molecule, so a lower form may lie behind a barrier. A path may pass through such a form, and the values still count from the given one.", "the_layer_alone_in_rev-vdW-DF2": {"copies_by_their_bonds": {"C to 3 Rh": 9, "C to 1 Rh": 3}}, "search": "The learned potential PET-MAD began 32 scans, tried tops in 112 further arrangements of the spectators, and refined the lowest. Another search began from a low pose of Rh(C2H4)2(acac)* that DFT had relaxed. DFT tried only the lowest few paths, and a lower one may exist. Moves between sites, of the spectators too, are taken to be faster than the step.", "known_errors": ["Against 15 barriers of small molecules on Ru, Rh, Ir and NiAl, derived from measurements (three are those of functionals that match molecular beams, one of them RPBE), the mean absolute error was 0.41 eV (46% of the mean size) in rev-vdW-DF2, 0.50 (55%) in r²SCAN+rVV10, 0.35 (39%) in optB88-vdW and 0.16 (18%) in RPBE. On average rev-vdW-DF2 put the 7 from the gas 0.56 eV (77%) too low, the 5 splittings on the surface 0.29 eV (31%) too low and the 3 recombinations 0.28 eV (22%) too high. In rev-vdW-DF2, 29 differences between them of over 0.2 eV (0.87 on average) were 58% off, and 86% had the right sign. So rev-vdW-DF2 missed our pass mark (0.2 eV and 25%, with differences under 50% off and 85% right in sign). RPBE met it. Trends between faces are barely tested. No measured case had a halogen, a precursor or a large ligand, or was on Mo or a silicide.", "In all 26 whole reactions that were checked against tabulated enthalpies (of metal halides, carbonyls and RuO₄), all four methods put the way from the gaseous precursor to the film too far uphill, by a mean 1.6 to 1.9 eV a molecule (47% to 57% of the mean size). Their spread doesn't show this error, and how it's shared among the steps is unknown.", "That check is of clean faces. Among spectators only two values were checked, water's binding among O on Ru and CO's barrier to burning among O on Rh (with 0.44 of a layer, against the measured 0.5), and the mean absolute error was 0.18 eV (20% of the mean size) in rev-vdW-DF2, 0.33 (37%) in r²SCAN+rVV10, 0.18 (21%) in optB88-vdW and 0.27 (30%) in RPBE. These are too few for a pass.", "A lower arrangement may exist. A fragment that is no step's reactant has seldom had such a start.", "Of 161 random states and tops on covered faces, a search twice as long from another seed found one lower by over 0.1 eV for 29 (18%), by 1.12 eV at most, and only a higher one for 25. It found one for 1 of the 2 that had none.", "In 14 random cases with no spin in the narrower cells, VASP's r²SCAN+rVV10 gave the saddles' heights over their two ends within 0.008 eV of this program's on average (1.0% of their mean size), and 0.04 eV at worst."], "outcome": "The top is a saddle that was converged on DFT's forces, with a negative curvature along its mode. DFT relaxations from its two sides gave the structures before and after it. Those could stop at 0.05 eV/Å, so either may be a shelf and no true minimum. It's the highest point of a path of several stages, not all of which DFT followed. The Rh–O distance is already 2.48 Å in the minimum before this saddle, which is past what counts as a bond. DFT also followed that first stretch, and its top lies 0.31 eV lower in rev-vdW-DF2.", "top_above_the_reactants_eV": {"covered": {"r²SCAN+rVV10": 1.21, "optB88-vdW": 1.08, "RPBE": 1.0}, "clean": {"rev-vdW-DF2": 0.45, "r²SCAN+rVV10": 0.56, "optB88-vdW": 0.45, "RPBE": 0.38}}, "top_above_the_free_molecule_eV": {"covered": {"optB88-vdW": -0.78, "RPBE": 3.55, "signs": "differ, but only by RPBE's"}, "clean": {"rev-vdW-DF2": -2.02, "r²SCAN+rVV10": -2.56, "optB88-vdW": -2.03, "RPBE": 0.85}}, "rise_of_the_top_from_the_clean_face_eV": {"r²SCAN+rVV10": 1.2, "optB88-vdW": 1.25, "RPBE": 2.7, "signs": "agree"}, "entrance": "PET-MAD pressed the molecule through the layer onto the slab and lifted it off in several ways, and DFT relaxed only the highest point of the lowest one or two, with the height of its centre held and springs that keep its bonds from stretching far, which can raise it. A point whose layer then moved by over 0.8 Å is passed over, so the easiest way in may be lower. It lay 2.7 Å from the slab, and at -0.52 eV against the free molecule in rev-vdW-DF2. So no clear barrier over the gas was seen, but the potential may hide one further in. The layer moved by up to 0.7 Å in that relaxation, so a point further in may lie higher.", "rates": {"about": "By transition-state theory, at kT/h over the highest in free energy of the top and the two sides, with no tunnelling, diffusion or count of equivalent paths. Where two fragments meet, a constant is per site, and is to be multiplied by both coverages. The adsorbate's atoms vibrate harmonically on a rigid slab, with imaginary modes and those under 50 cm⁻¹ raised to that, which understates the entropy of what is loosely bound. They leave out the layer's own vibrations and the entropy of its arrangements. The products apart have no energy here, so no rise to them is counted.", "°C": [200, 300, 400], "forward": {"rev-vdW-DF2_zero_point_change_to_the_top_eV": -0.04, "rev-vdW-DF2_prefactor_over_the_top_at_300_°C_per_s": "9.5e+13", "log10_rate_constant_per_s": {"rev-vdW-DF2": [2.3, 4.4, 5.9], "r²SCAN+rVV10": [1.4, 3.7, 5.3], "optB88-vdW": [2.9, 4.9, 6.3], "RPBE": [3.7, 5.6, 6.9], "range": [2.3, 1.9, 1.6], "range_without_RPBE": [1.5, 1.2, 1.0]}}, "from_the_gas": {"about": "Of an ideal gas that is trapped at every collision, and then either leaves or takes this step, on 15 sites a nm². It assumes a free way to where the path begins, which may be a ready hole in the layer, so the real chance may be orders of magnitude lower.", "collisions_per_site_and_s_at_10_Pa": [5000.0, 4600.0, 4200.0], "log10_chance_per_collision_if_the_way_in_is_free": {"rev-vdW-DF2": [-0.4, -1.3, -2.0], "r²SCAN+rVV10": [0.0, 0.0, 0.0], "optB88-vdW": [0.0, -0.4, -1.1], "RPBE": [-45.0, -38.3, -33.5], "range": [45.0, 38.3, 33.5], "range_without_RPBE": [0.4, 1.3, 2.0]}}}, "in_rev-vdW-DF2": {"apart": {"Rh(C2H4)2(acac)*": "C to 1 Rh (×3); O to 1 Rh (×2)"}, "along_the_path": {"before": {"eV_against_the_top_on_the_structures_mesh": -0.34, "parting_Rh1–O27_Å": 2.48, "bonded": "Rh to 2 Rh; C to 1 Rh (×2); O to 1 Rh (×2)"}, "top": {"eV_against_the_top_on_the_structures_mesh": 0.0, "parting_Rh1–O27_Å": 3.54, "bonded": "Rh to 3 Rh; C to 1 Rh (×2); O to 1 Rh (×2)"}, "after": {"eV_against_the_top_on_the_structures_mesh": -0.18, "parting_Rh1–O27_Å": 4.32, "bonded": "Rh to 2 Rh; C to 1 Rh (×2); O to 1 Rh (×2)"}}, "at_the_top": {"bonds_to_the_slab_Å": {"Rh1–Rh(s)": [2.63, 2.67, 3.13], "C18–Rh(s)": [2.26], "O19–Rh(s)": [2.06], "C20–Rh(s)": [2.17], "O27–Rh(s)": [2.33]}, "own_bonds_Å": {"Rh1–C2": 2.18, "Rh1–C5": 2.15, "C2–C5": 1.4, "Rh1–C8": 2.16, "Rh1–C11": 2.14, "C8–C11": 1.4, "C14–C18": 1.51, "C18–O19": 1.32, "C18–C20": 1.45, "C20–C22": 1.47, "C22–C23": 1.49, "C22–O27": 1.26}, "bader_charge_e": 0.19, "bader_charges_e": {"Rh1": 0.33, "C2": -0.08, "C5": -0.07, "C8": -0.07, "C11": -0.07, "C14": -0.0, "C18": 0.63, "O19": -1.03, "C20": -0.13, "C22": 0.85, "C23": -0.0, "O27": -1.09}, "work_function_eV": {"the_layer_alone": 6.87, "with_it": 5.61}, "wavenumbers_cm-1": "129i 53 72 88 89 107 111 120 126 135 140 144 164 194 203 227 240 272 285 343 357 364 369 428 430 449 475 531 581 608 623 625 796 806 811 865 871 891 922 931 944 962 974 976 982 995 999 1158 1169 1187 1194 1219 1241 1263 1327 1340 1363 1381 1395 1405 1407 1408 1431 1487 1499 1507 2834 2932 2938 2996 3039 3041 3050 3057 3066 3067 3079 3143 3163 3203 3213", "to_the_nearest_spectators_Å": ["H10–O(l) 2.11", "H21–O(l) 2.15", "H12–O(l) 2.17"]}}, "notes": ["In RPBE the reactant lies above the free molecule at this structure, so barriers and rates from that state mean little there."], "doubts": ["Some of these results are doubtful; see the notes after them."], "notes_on_the_results": {"doubts": ["On PET-MAD 12 of 112 starts of Rh(C2H4)2(acac)* on the clean face broke up, so it may split as it lands. Its state is only the lowest that stayed whole."]}, "run_times": ["a search for a fragment's layers with the learned potential PET-MAD (162 atoms): 3,281 s on 16 vCPUs (AMD EPYC).", "anneals by molecular dynamics, and relaxations with a learned potential, and not DFT (124 atoms): 139 s on one shared H100.", "relaxations with a learned potential, and not DFT (124 atoms): 2 s on one shared H100.", "rev-vdW-DF2 relaxation of a slab in our DFT code, 4 runs (124 atoms): 182 to 451 s each on 16 vCPUs (AMD EPYC, Intel Xeon).", "rev-vdW-DF2 single point on a slab in our DFT code, with a search for lower electronic states, 3 runs (124 to 151 atoms): 210 to 1,522 s each on 16 vCPUs (AMD EPYC, Intel Xeon).", "a search for a fragment's poses with the learned potential PET-MAD (127 atoms): 2,050 s on 16 vCPUs (AMD EPYC).", "a search for a step's saddles with the learned potential PET-MAD, 3 runs (127 to 151 atoms): 2,524 to 3,710 s each on 16 vCPUs (AMD EPYC, Intel Xeon).", "a search for a fragment's poses among spectators with the learned potential PET-MAD (151 atoms): 2,391 s on 16 vCPUs (AMD EPYC).", "rev-vdW-DF2 search for a saddle and its ends in our DFT code, with the learned potential PET-MAD choosing the steps, 3 runs (151 atoms): 3,477 to 11,853 s each on 16 vCPUs (AMD EPYC, Intel Xeon).", "r²SCAN+rVV10 single point on a slab in our DFT code, with a search for lower electronic states, 2 runs (124 to 151 atoms): 415 to 574 s each on 16 vCPUs (AMD EPYC).", "optB88-vdW single point on a slab in our DFT code, with a search for lower electronic states, 2 runs (124 to 151 atoms): 124 to 226 s each on 16 vCPUs (AMD EPYC).", "RPBE single point on a slab in our DFT code, with a search for lower electronic states, 2 runs (124 to 151 atoms): 93 to 98 s each on 16 vCPUs (AMD EPYC).", "rev-vdW-DF2 force constants of an adsorbate by finite differences in our DFT code, 5 runs (151 atoms): 1,209 to 1,921 s each on 16 vCPUs (AMD EPYC)."]}